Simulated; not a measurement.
{"formula": "RuAs2", "space_group": "Pnnm", "property": "the gap and the moments in a hybrid functional", "method": {"name": "a hybrid functional, starting from the crystal as relaxed in r²SCAN", "program": "dft", "settings": {"hybrid": "r2SCAN0"}, "run_in": "r²SCAN0", "as_run": ["The DFT code calculated the crystal as relaxed in r²SCAN, with no atom moved, in r²SCAN0, which has 25% exact exchange at every range, with the rest of exchange and correlation from r²SCAN."], "in_general": "Bands and any moments are made self-consistent in the hybrid from the ground state's magnetic order, with atoms held and without spin–orbit coupling. The less a crystal screens, the more exact exchange it needs. In our tests against 125 nonmagnetic solids' measured gaps, HSE06 was mostly nearer where PBE0 gave under 5 eV, which averaged 0.5 too wide. PBE0 was nearer above. Beyond 6.5 eV both fell short. The DFT code gives the levels and the moments, and our own scripts find the band edges among them."}, "notes": ["The DFT code calculated the crystal as relaxed in r²SCAN, with no atom moved, in r²SCAN0, which has 25% exact exchange at every range, with the rest of exchange and correlation from r²SCAN."], "values": {"band_gap_by_r²SCAN0_in_eV": 1.7}, "structure": {"cell": {"a": 5.435, "b": 6.202, "c": 3.001}, "sites": [["Ru", "2a", 0, 0, 0], ["As", "4g", 0.1708, 0.3668, 0]], "relaxed_in": "r²SCAN", "starting_structure": "a measured one from the Crystallography Open Database"}, "notes_on_the_results": {"notes": ["Band gap (r²SCAN0): 1.70 eV, indirect, from a point near k = (0.5, 0.5, 0.16) to a point near k = (0, 0, 0.22). The least direct gap is 2.34 eV, at a point near k = (0, 0.24, 0.25). r²SCAN's own gap is 0.57 eV, and its least direct gap is 0.95 eV. Here k is in the reciprocal axes of the conventional cell."]}, "run_times": {"this_calculation": ["r²SCAN0 single point (6 atoms, 225 k-points): 21 s on 16 vCPUs (AMD EPYC).", "r²SCAN0 single point with band energies (6 atoms, 225 k-points, bands at 10 k-points): 32 s on 16 vCPUs (AMD EPYC).", "Together these used 14 vCPU-minutes."]}}